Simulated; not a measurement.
{"formula": "SrMg2Au", "space_group": "Cmcm", "property": "pair of antisites", "of": {"defect": "Mg and Sr on each other's sites", "charge": 0}, "method": {"name": "r²SCAN supercell, relaxed in a fixed cell", "program": "dft", "known_error": "It wasn't checked against measurement; in our tests larger cells changed it by up to 0.52 eV, and may change it by more where the two atoms aren't neighbours or leave their sites."}, "notes": ["Two nearby atoms of unlike elements, from among Au, Mg and Sr, were exchanged in a supercell of 48 atoms that repeats every 11.3 Å, and all atoms were relaxed in the fixed cell.", "The values leave out spin–orbit coupling."], "structure": {"cell": {"a": 4.43, "b": 11.314, "c": 8.362}, "sites": [["Sr", "4c", 0, 0.0523, 0.25], ["Mg", "8f", 0, 0.3355, 0.0589], ["Au", "4c", 0, 0.7701, 0.25]], "relaxed_in": "r²SCAN", "starting_structure": "a calculated one from the Materials Cloud three-dimensional crystals database, as copied in the data set Massive Atomic Diversity"}, "values": {"energy_to_exchange_two_nearby_atoms_eV": 1.42}, "ground_state": {"method": "r²SCAN", "program": "dft", "energy_above_hull_meV_per_atom": 0, "magnetic_order": "none"}, "notes_on_the_results": {"notes": ["The cheapest pair that stays exchanged is Mg–Sr (3.63 Å), whose exchange takes 1.42 eV.", "The mean distance to the atoms that were nearest to each site goes from 2.94 to 3.22 Å with Sr on Mg's site (2 Mg and 3 Au, which end at 3.01 to 3.46 Å) and from 3.27 to 3.24 Å with Mg on Sr's site (3 Au, which end at 2.95 to 3.72 Å). Those atoms are each site's nearest before the swap, and needn't be so afterwards. The only distance that shortens by 0.4 Å or more, to under 3.6 Å, is Mg–Mg, from 3.67 to 3.21 Å.", "The final run's finer k-points raised the swap's energy by 0.08 eV, which is included. A learned potential (PET-OMat) gave DFT its first guesses, and found no other low minimum by pushing the atoms around this pair, leaving aside any in which it goes back. Also relaxed: Mg–Sr (3.67 Å), 0.03 eV higher; Au–Mg (2.83 Å), 0.08 eV higher; Au–Mg (2.85 Å), 0.09 eV higher; Mg–Sr (3.58 Å), 0.29 eV higher; Au–Sr (4.64 Å), 1.26 eV higher. Part of that comparison is only on the relaxation's coarser k-points. Au–Sr (3.31 Å) and Au–Sr (3.19 Å) don't count, since on relaxing one of the two atoms goes back to its own site."]}, "run_times": {"this_property": ["The learned potential PET-OMat, relaxations of a supercell with an antisite pair, 2 runs (48 atoms): 45 s (7 defect positions) and 57 s (1 defect position) on 16 vCPUs (AMD EPYC).", "r²SCAN relaxation in a fixed cell, 10 runs (48 atoms, 16 k-points): from 39 s (4 steps) to 2.4 min (17 steps) on 16 vCPUs, summing to 12 min.", "r²SCAN single point, 6 runs: from 11 s (8 atoms, 750 k-points) to 3.1 min (48 atoms, 5×5×5 k-mesh) on 16 vCPUs (AMD EPYC), summing to 12 min.", "r²SCAN single point (8 atoms, 96 k-points): 7 s on 4 vCPUs (AMD EPYC).", "Together these used 6.8 vCPU-hours.", "Its runs, timed or not, include those on the perfect crystal."]}}